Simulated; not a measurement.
{"stack": "SiO₂ on the polar faces of 4H-SiC (model 2)", "model": "The clean cell has 280 atoms and is 11.1 × 11.1 Å in the plane. It repeats 15 Å of 4H-SiC and 11 Å of amorphous SiO₂, with no vacuum. In the plane the 4H-SiC has r²SCAN's lattice constant (a = 3.078 Å). The film is one small, fully bonded network of about 2.3 g/cm³, which stands in for the glass. Interface 1 has 11 Si–O bonds to the film, with one C adatom on three Si. Interface 2 has six C–Si and three C–O bonds to the film. The cell is one of 48 networks that were annealed by switching bonds under a model of springs, with eight H atoms on chosen sorts of site. The learned potential PET-MAD relaxed the lowest, and r²SCAN chose among eight for a low energy, a clean gap, a small field in the channel and a usual density. The cell was aged until 47 anneals and pushes with PET-MAD proposed nothing that r²SCAN put 0.01 eV lower. r²SCAN then relaxed its atoms and its period. A real interface has many local structures, and this is only one. The disorder of so small a cell leaves a built-in field of about 0.6 V/nm in the film, in HSE06, which shifts its levels with depth.", "method": "Plane-wave PAW DFT, with waves that fade out about a cutoff of 510 eV and end at 561, the one k-point (¼, ¼, ¼) and 0.01 eV of Gaussian smearing. The meta-GGA r²SCAN and the screened hybrid HSE06 each relaxed all the atoms, at a fixed lattice. A layer's band edges are calculated apart, in the same functional on a k-mesh, and lined up by the potential at its inner atoms. They are the bulk material's, and lack a thin layer's confinement, though a monolayer's are those of the lone sheet. A crystal's have r²SCAN's shift from spin–orbit coupling, which nothing else has, and a glass's lie in the tails of its bands. The edges of 4H-SiC are its own crystal's, unstrained, over the whole zone and with r²SCAN's shift from spin–orbit coupling. The edges of amorphous SiO₂ are the mean highest filled and lowest empty levels of 6 bulk cells of about 110 atoms, less any on an atom that lacks a bond. They lie in its bands' tails, lack spin–orbit coupling, and in HSE06 scatter by 0.03 and 0.02 eV. Learned potentials quenched those cells, which were picked from more for a low energy and a wide gap, and DFT relaxed them.", "known_errors": "Against 36 measured valence offsets at insulators, HSE06 was 0.73 eV off on average (36% of their size), mostly too low. That missed our marks, but beat predicting no change between like cases. Against 21 measured barriers for electrons, counted from either edge of the channel, HSE06 was 0.62 eV off on average (19% of their size). That missed our marks, but beat predicting no change between like cases. Laboratories differ by over 1 eV on several of these pairs, and many samples have an interlayer that these stacks lack. This stack's HSE06 barrier for holes from 4H-SiC into amorphous SiO₂, at its (0001) face, is 0.59 eV (21%) under the median of 4 laboratories' measurements, which span 1.1 eV. This stack's HSE06 barrier for electrons from the valence edge of 4H-SiC into amorphous SiO₂, at its (0001) face, is 0.77 eV (13%) under one laboratory's measurement. So small an interface with a glass has a dipole of its own: over the unstrained models of SiO₂ on Si(001), HSE06's barrier for holes runs from 3.4 to 4.1 eV, a range of 18%. G₀W₀'s edges aren't shown to be better than the hybrids'. It has no vertex terms or vibrations, its gap of Si is 1.41 eV, or 26% over the 1.12 measured at room temperature, and a start from r²SCAN made seven crystals' gaps 6 to 15% narrower.", "band_offsets": [{"at": "interface 1, the Si face, (0001), of 4H-SiC under SiO₂", "from": "4H-SiC", "into": "amorphous SiO₂", "barrier for holes, eV": {"HSE06": 2.24, "HISS": 2.6, "TASK": 2.03, "r²SCAN": 1.83}, "barrier for electrons, eV": {"HSE06": 2.1, "HISS": 2.27, "TASK": 3.51, "r²SCAN": 1.93}}, {"at": "interface 2, the C face, (000-1), of 4H-SiC under SiO₂", "from": "4H-SiC", "into": "amorphous SiO₂", "barrier for holes, eV": {"HSE06": 2.72, "HISS": 3.08, "TASK": 2.49, "r²SCAN": 2.28}, "barrier for electrons, eV": {"HSE06": 1.62, "HISS": 1.79, "TASK": 3.05, "r²SCAN": 1.48}}], "layers": [{"material": "4H-SiC", "heights_angstrom": [0.0, 14.7], "bulk_gap_eV": {"HSE06": 3.13, "HISS": 3.67, "TASK": 2.96, "r²SCAN": 2.6}, "the edges' shifts by G₀W₀ from HSE06, in the bulk crystal, eV": {"valence": -0.68, "conduction": -0.13}, "HSE06's slope of an electron's energy along z, eV/nm, by a fit that is drawn towards zero where the sites scatter": 0.07}, {"material": "amorphous SiO₂", "heights_angstrom": [14.7, 25.8], "bulk_gap_eV": {"HSE06": 7.47, "HISS": 8.54, "TASK": 8.5, "r²SCAN": 6.36}, "HSE06's slope of an electron's energy along z, eV/nm, by a fit that is drawn towards zero where the sites scatter": -0.52}], "this_cell's_own_gap_at_its_k_point_eV": {"HSE06": 3.85, "HISS": 4.4, "TASK": 3.65, "r²SCAN": 3.26}, "structure_in_HSE06": {"lattice_angstrom": [[11.097, 0.0, 0.0], [-0.427, 11.089, 0.0], [-0.575, 0.431, 25.809]], "symbols": ["C", "C", "C", "C", "C", "C", "C", "C", "C", "C", "C", "C", "C", "C", "C", "Si", "Si", "Si", "Si", "Si", "Si", "Si", "Si", "Si", "Si", "Si", "Si", "Si", "Si", "Si", "C", "C", "C", "C", "C", "C", "C", "C", "C", "C", "C", "C", "C", "C", "C", "Si", "Si", "Si", "Si", "Si", "Si", "Si", "Si", "Si", "Si", "Si", "Si", "Si", "Si", "Si", "C", "C", "C", "C", "C", "C", "C", "C", "C", "C", "C", "C", "C", "C", "C", "Si", "Si", "Si", "Si", "Si", "Si", "Si", "Si", "Si", "Si", "Si", "Si", "Si", "Si", "Si", "C", "C", "C", "C", "C", "C", "C", "C", "C", "C", "C", "C", "C", "C", "C", "Si", "Si", "Si", "Si", "Si", "Si", "Si", "Si", "Si", "Si", "Si", "Si", "Si", "Si", "Si", "C", "C", "C", "C", "C", "C", "C", "C", "C", "C", "C", "C", "C", "C", "C", "Si", "Si", "Si", "Si", "Si", "Si", "Si", "Si", "Si", "Si", "Si", "Si", "Si", "Si", "Si", "C", "C", "C", "C", "C", "C", "C", "C", "C", "C", "C", "C", "C", "C", "C", "Si", "Si", "Si", "Si", "Si", "Si", "Si", "Si", "Si", "Si", "Si", "Si", "Si", "Si", "Si", "C", "H", "H", "H", "H", "H", "H", "H", "H", "Si", "Si", "Si", "Si", "Si", "Si", "Si", "Si", "Si", "Si", "Si", "Si", "Si", "Si", "Si", "Si", "Si", "Si", "Si", "Si", "Si", "Si", "Si", "Si", "Si", "Si", "Si", "Si", "Si", "O", "O", "O", "O", "O", "O", "O", "O", "O", "O", "O", "O", "O", "O", "O", "O", "O", "O", "O", "O", "O", "O", "O", "O", "O", "O", "O", "O", "O", "O", "O", "O", "O", "O", "O", "O", "O", "O", "O", "O", "O", "O", "O", "O", "O", "O", "O", "O", "O", "O", "O", "O", "O", "O", "O", "O", "O", "O", "O", "O", "O", "O"], "positions_angstrom": [[1.59, 0.62, 0.69], [0.7, 3.56, 0.82], [-0.19, 6.51, 0.79], [3.69, 2.87, 0.72], [2.79, 5.8, 0.73], [1.96, 8.74, 0.79], [6.68, 2.07, 0.78], [5.82, 5.07, 0.71], [9.68, 1.32, 0.67], [8.82, 4.26, 0.74], [4.96, 8.0, 0.77], [4.12, 10.98, 0.69], [7.96, 7.26, 0.78], [7.07, 10.18, 0.67], [10.1, 9.48, 0.79], [0.28, 1.83, 1.35], [3.27, 1.14, 1.35], [2.4, 4.08, 1.39], [6.25, 0.35, 1.36], [5.4, 3.32, 1.33], [1.52, 7.03, 1.39], [0.71, 9.99, 1.35], [4.51, 6.29, 1.36], [3.68, 9.23, 1.32], [8.39, 2.54, 1.36], [7.55, 5.53, 1.35], [6.66, 8.46, 1.38], [10.51, 4.78, 1.41], [9.65, 7.76, 1.39], [8.8, 10.7, 1.31], [0.27, 1.83, 3.25], [3.26, 1.11, 3.24], [2.4, 4.06, 3.27], [6.25, 0.35, 3.25], [5.4, 3.33, 3.23], [1.54, 7.02, 3.27], [0.7, 9.99, 3.25], [4.53, 6.27, 3.25], [3.68, 9.25, 3.23], [8.39, 2.56, 3.25], [7.53, 5.53, 3.25], [6.67, 8.49, 3.26], [10.51, 4.79, 3.29], [9.66, 7.75, 3.27], [8.79, 10.71, 3.21], [1.55, 0.61, 3.88], [0.7, 3.56, 3.89], [-0.16, 6.52, 3.89], [3.69, 2.84, 3.88], [2.83, 5.79, 3.89], [1.97, 8.76, 3.87], [6.67, 2.09, 3.86], [5.81, 5.05, 3.87], [9.66, 1.34, 3.87], [8.8, 4.29, 3.88], [4.96, 8.01, 3.86], [4.11, 10.96, 3.87], [7.95, 7.25, 3.88], [7.1, 10.21, 3.87], [10.08, 9.49, 3.86], [1.55, 0.62, 5.76], [0.7, 3.56, 5.78], [-0.15, 6.52, 5.77], [3.69, 2.83, 5.77], [2.83, 5.78, 5.77], [1.97, 8.75, 5.75], [6.67, 2.09, 5.75], [5.81, 5.04, 5.75], [9.66, 1.35, 5.75], [8.8, 4.29, 5.76], [4.95, 8.0, 5.75], [4.11, 10.97, 5.75], [7.95, 7.25, 5.76], [7.1, 10.22, 5.75], [10.09, 9.49, 5.75], [10.94, 0.12, 6.39], [1.98, 2.34, 6.41], [1.12, 5.29, 6.41], [0.27, 8.25, 6.39], [4.97, 1.6, 6.39], [7.95, 0.87, 6.37], [4.11, 4.56, 6.4], [3.24, 7.51, 6.38], [7.09, 3.81, 6.4], [6.24, 6.76, 6.37], [2.4, 10.47, 6.39], [5.38, 9.73, 6.37], [10.09, 3.07, 6.4], [9.24, 6.02, 6.38], [8.38, 8.99, 6.37], [-0.59, 11.21, 8.29], [1.98, 2.34, 8.3], [1.13, 5.29, 8.31], [0.27, 8.25, 8.28], [4.97, 1.6, 8.29], [7.96, 0.88, 8.25], [4.11, 4.56, 8.3], [3.23, 7.5, 8.25], [7.09, 3.82, 8.3], [6.24, 6.76, 8.26], [2.4, 10.47, 8.29], [5.38, 9.73, 8.25], [10.09, 3.07, 8.3], [9.25, 6.01, 8.26], [8.38, 8.99, 8.25], [1.54, 0.61, 8.92], [0.7, 3.57, 8.93], [-0.15, 6.52, 8.92], [3.69, 2.83, 8.93], [2.83, 5.79, 8.93], [1.97, 8.74, 8.91], [6.68, 2.1, 8.92], [5.81, 5.05, 8.92], [9.66, 1.35, 8.92], [8.81, 4.3, 8.92], [4.93, 7.99, 8.84], [4.11, 10.96, 8.9], [7.97, 7.24, 8.83], [7.1, 10.25, 8.82], [10.08, 9.48, 8.9], [1.54, 0.61, 10.81], [0.69, 3.57, 10.82], [-0.15, 6.53, 10.82], [3.69, 2.83, 10.82], [2.82, 5.79, 10.84], [1.98, 8.75, 10.79], [6.68, 2.09, 10.82], [5.81, 5.05, 10.83], [9.66, 1.35, 10.82], [8.8, 4.3, 10.82], [4.92, 7.97, 10.69], [4.12, 10.95, 10.79], [7.98, 7.23, 10.67], [7.11, 10.25, 10.66], [10.08, 9.47, 10.79], [0.26, 1.85, 11.47], [3.26, 1.1, 11.42], [2.4, 4.07, 11.47], [6.27, 0.34, 11.4], [5.4, 3.31, 11.47], [1.55, 7.04, 11.47], [0.7, 9.97, 11.43], [4.53, 6.29, 11.47], [3.71, 9.21, 11.4], [8.39, 2.58, 11.48], [7.52, 5.56, 11.41], [6.67, 8.49, 11.1], [10.5, 4.8, 11.45], [9.64, 7.74, 11.42], [8.78, 10.7, 11.4], [0.24, 1.86, 13.39], [3.27, 1.08, 13.3], [2.41, 4.07, 13.37], [6.3, 0.31, 13.3], [5.4, 3.29, 13.39], [1.55, 7.08, 13.39], [0.7, 9.96, 13.32], [4.54, 6.3, 13.45], [3.75, 9.21, 13.3], [8.4, 2.58, 13.42], [7.5, 5.6, 13.31], [6.66, 8.48, 12.82], [10.49, 4.82, 13.34], [9.6, 7.74, 13.35], [8.76, 10.66, 13.29], [1.54, 0.61, 13.91], [0.68, 3.61, 13.99], [-0.18, 6.55, 13.95], [3.67, 2.79, 13.95], [2.8, 5.81, 14.03], [2.05, 8.83, 14.01], [6.7, 2.02, 13.98], [5.84, 5.04, 13.95], [9.65, 1.26, 14.0], [8.77, 4.37, 13.96], [5.2, 8.07, 13.86], [4.16, 10.94, 13.84], [7.77, 7.43, 13.83], [7.04, 9.97, 13.82], [10.07, 9.46, 13.87], [6.68, 8.5, 15.13], [6.7, 8.52, 16.21], [1.52, 0.61, 15.37], [4.99, 7.99, -0.32], [0.7, 3.59, -0.28], [6.68, 2.02, -0.31], [10.13, 9.43, -0.3], [1.93, 8.73, -0.31], [7.94, 7.28, -0.31], [3.19, 10.25, 16.5], [3.0, 6.66, 20.38], [7.31, 4.83, 16.53], [3.07, 3.48, 24.68], [0.18, 9.42, 20.94], [9.34, 8.75, 22.82], [5.5, 4.71, 23.86], [2.69, 8.42, 22.67], [8.38, 4.58, 24.71], [7.93, 11.12, 18.74], [10.25, 6.83, 24.77], [9.59, 10.64, 16.49], [4.5, 8.58, 18.85], [1.09, 1.17, 24.64], [1.94, 2.77, 19.34], [5.23, 4.85, 20.92], [6.59, 2.12, 17.19], [7.0, 10.63, 23.64], [3.57, 2.01, 17.05], [9.28, 1.8, 24.61], [1.99, 6.23, 24.71], [0.56, 5.4, 19.45], [3.09, 11.19, 23.64], [9.51, 7.19, 20.32], [5.7, 10.58, 20.76], [6.91, 6.63, 18.89], [0.17, 0.36, 18.97], [4.36, 1.87, 21.14], [1.0, 5.37, 16.25], [6.04, 10.61, 22.35], [2.7, 4.94, 24.08], [4.14, 0.53, 25.07], [4.26, 10.88, 15.46], [-0.5, 8.34, 19.94], [8.16, 0.98, 23.78], [3.53, 9.73, 23.1], [8.96, 6.01, 24.23], [3.8, 5.26, 20.31], [4.77, 9.36, 20.25], [9.97, 9.44, 15.5], [1.48, 11.07, 23.88], [7.03, 3.62, 17.54], [0.65, 10.63, 20.02], [2.24, 9.22, 15.64], [3.59, 2.66, 15.57], [5.32, 0.82, 20.39], [-0.42, 1.16, 24.1], [6.77, 1.88, 15.61], [5.07, 1.89, 17.62], [2.93, 0.51, 17.14], [5.22, 3.24, 21.11], [3.3, 7.56, 19.09], [5.38, 5.44, 22.43], [6.01, 5.05, 15.59], [5.22, 5.77, 25.08], [7.52, 1.24, 18.14], [4.05, 9.52, 17.64], [1.12, 3.99, 19.96], [10.13, 5.75, 19.87], [0.83, 5.48, 17.85], [9.35, 3.37, 24.22], [7.52, 6.08, 17.51], [-0.25, 10.81, 17.49], [5.8, 7.72, 18.48], [10.12, 9.87, 21.98], [0.68, 3.88, 15.63], [9.72, 0.91, 15.63], [-0.06, 6.42, 15.59], [9.73, 0.47, 19.46], [8.33, 10.23, 17.44], [2.49, 5.76, 15.67], [7.99, 9.37, 23.41], [8.61, 4.53, 15.6], [2.44, 7.63, 24.05], [6.26, 10.38, 25.06], [7.01, 4.2, 23.98], [1.38, 8.85, 21.84], [9.18, 7.42, 21.9], [6.35, 5.49, 19.93], [1.42, 6.44, 20.33], [0.76, 1.82, 18.89], [7.06, 10.41, 19.89], [4.58, 3.38, 24.06], [3.48, 7.4, 21.72], [1.9, 2.5, 24.15], [8.12, 7.43, 19.59], [2.78, 3.06, 18.0], [10.21, 8.3, 24.1], [2.94, 2.12, 20.43], [0.45, 6.03, 24.25], [3.99, 1.21, 22.58]]}, "run_times": ["r²SCAN relaxation (280 atoms): 42 s on 16 vCPUs (AMD EPYC).", "r²SCAN single point with a search for lower states in the DFT code (280 atoms): 101 s on 16 vCPUs (AMD EPYC).", "HSE06 relaxation (280 atoms): 280 s on 16 vCPUs (AMD EPYC).", "HSE06 single point with a search for lower states in the DFT code (280 atoms): 37 s on one H200.", "HISS single point with a search for lower states in the DFT code (280 atoms): 70 s on one H200.", "TASK single point with a search for lower states in the DFT code (280 atoms): 91 s on 16 vCPUs (AMD EPYC)."]}